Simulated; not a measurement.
{"formula": "Rb4CdNp3O12", "space_group": "Im-3m", "property": "effective masses", "method": {"name": "r²SCAN without spin–orbit coupling or phonons, as the bare bands' conductivity masses, averaged over each edge's carriers at 300 K", "program": "The DFT code and BoltzTraP2 26.3.1"}, "notes": ["The distance to the next band is the least at one k-point, among the states within 0.1 eV of the edge.", "The moments are held in their order, which a real crystal may have lost at 300 K. Another order, even of nearly the same energy, can halve or double a heavy mass.", "Values are capped at 50 mₑ. A heavier mass is only rough, and the interpolation's noise can make it far too light.", "The calculated cell is nearly 8 copies of a smaller one. That folds the bands, so the next band can be the same one, brought from another wavevector.", "In reality an actinide's 5f bands are much changed by spin–orbit coupling and by correlation, which are left out, so the figures for any edge that is made of them are only a rough guide.", "The remaining notes are on the crystal's structure and ground state.", "A partly filled 5f shell has several states in r²SCAN, and a calculation can end in one that is up to 0.1 eV per atom above the lowest, with another gap and another ranking of the magnetic orders.", "The ground state's moments on neptunium are the spins alone, without the orbital moments that spin–orbit coupling brings. The real moments on neptunium, and their order, may be quite different, or they may vanish.", "r²SCAN puts the filled 5f levels of neptunium too high and the empty ones too low, so the real gap may be much wider than r²SCAN's, as it was by 1.5 to 2 eV in our tests of three dioxides.", "With spin–orbit coupling a gap in r²SCAN is usually too narrow, so it needn't be nearer the real one than the gap without.", "r²SCAN can choose the wrong magnetic order, or give one to a crystal that really has none."], "caution": "Some of these results are doubtful; see the notes after them.", "structure": {"cell": {"a": 8.583}, "sites": [["Rb", "8c", 0.25, 0.25, 0.25], ["Cd", "2a", 0, 0, 0], ["Np", "6b", 0, 0.5, 0.5], ["O", "12d", 0.25, 0, 0.5], ["O", "12e", 0.2744, 0, 0]], "relaxed_in": "r²SCAN", "starting_structure": "a calculated one from the Alexandria database"}, "values": {"electron_mass_mₑ": 2.8, "electron_density_of_states_mass_mₑ": 5.5, "effective_density_of_conduction_states_at_300_K_per_cm3": 3.2e+20, "distance_to_the_next_conduction_band_of_its_spin_eV": 0.0, "hole_mass_mₑ": "over 50", "hole_density_of_states_mass_mₑ": 48, "effective_density_of_valence_states_at_300_K_per_cm3": 8.4e+21, "distance_to_the_next_valence_band_of_its_spin_eV": 0.0}, "ground_state": {"method": "r²SCAN", "program": "dft", "energy_above_hull_meV_per_atom": 0, "magnetic_order": "antiferromagnetic"}, "notes_on_the_results": {"notes": ["Three bands of one spin meet at the conduction bottom, to within 5 meV.", "Holes: 5000 mₑ in all directions. Their density-of-states mass, with all bands and valleys, is 48.3 mₑ. Two bands of one spin meet at the edge, to within 5 meV.", "The gap of these bands, 1.72 eV, is well under HSE06's, 3.39, so their edges may be other states than the real ones, or have other shapes.", "The remaining notes are on the crystal's structure and ground state.", "The ground state's band edges weren't searched for again with spin–orbit coupling, so its gap with that may be too wide."], "on_the_method": {"known_error": "We have no test on magnets or on bands as narrow as its holes', whose masses depend strongly on the functional, and whose real carriers often hop as small polarons."}}, "run_times": {"this_property": ["r²SCAN single point with band energies, 8 runs (40 atoms, 54 k-points, spin-polarised): from 27 s (bands at 1 k-point) to 6.0 min (bands at 160 k-points) on 16 vCPUs, summing to 23 min.", "BoltzTraP2, band interpolation and Boltzmann transport (40 atoms, 28 bands, 65 irreducible k-points): 5 s on 4 vCPUs (AMD EPYC).", "Together these used 6.0 vCPU-hours."]}}